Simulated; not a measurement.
{"formula": "Ba3SrSb2O9", "space_group": "P-3m1", "property": "electric field gradients and quadrupole couplings", "method": {"name": "r²SCAN", "program": "dft", "known_error": "In our tests on 74 crystals, 83 quadrupole couplings of various elements lay typically 10% from the measured ones, and within 25% four times in five, though small ones can be far off."}, "notes": ["The gradients are for atoms at rest. Vzz is the tensor's principal value of largest size. A coupling is the size of eQVzz/h, for the isotope's tabulated quadrupole moment Q (Stone, IAEA, INDC(NDS)-0833, 2021). A site's number counts its element's sites in the structure's order.", "Spin–orbit coupling is left out, which can move the gradients at and beside Sb. In our tests it moved some heavy elements' by next to nothing, and Bi's in Bi₂Se₃ by over half.", "The remaining notes are on the crystal's structure and ground state.", "The gap in r²SCAN is typically 20 to 30% too narrow, by our tests."], "caution": "The crystal's structure or ground state is in some doubt; see the notes after the results.", "structure": {"cell": {"a": 5.961, "c": 7.471}, "sites": [["Ba", "1a", 0, 0, 0], ["Ba", "2d", "1/3", "2/3", 0.3303], ["Sr", "1b", 0, 0, 0.5], ["Sb", "2d", "1/3", "2/3", 0.8395], ["O", "3e", 0.5, 0, 0], ["O", "6i", 0.1775, 0.8225, 0.6974]], "relaxed_in": "r²SCAN", "starting_structure": "a calculated one from the Alexandria database"}, "values": {"sites": {"Ba1": {"Vzz_1e21_V_per_m2": -3.37, "asymmetry": 0.0, "isotope": "137Ba", "quadrupole_coupling_size_MHz": 19.2, "highest_NQR_line_MHz": 9.6}, "Ba2": {"Vzz_1e21_V_per_m2": 3.74, "asymmetry": 0.0, "isotope": "137Ba", "quadrupole_coupling_size_MHz": 21.3, "highest_NQR_line_MHz": 10.7}, "Sr": {"Vzz_1e21_V_per_m2": -6.1, "asymmetry": 0.0, "isotope": "87Sr", "quadrupole_coupling_size_MHz": 45.0, "highest_NQR_line_MHz": 7.5}, "Sb": {"Vzz_1e21_V_per_m2": 8.41, "asymmetry": 0.0, "Vzz_axis": "along c", "isotope": "121Sb", "quadrupole_coupling_size_MHz": 110, "highest_NQR_line_MHz": 33.1}, "O1": {"Vzz_1e21_V_per_m2": 13.6, "asymmetry": 0.06, "isotope": "17O", "quadrupole_coupling_size_MHz": 8.43, "highest_NQR_line_MHz": 2.53}, "O2": {"Vzz_1e21_V_per_m2": 7.53, "asymmetry": 0.03, "isotope": "17O", "quadrupole_coupling_size_MHz": 4.66, "highest_NQR_line_MHz": 1.4}}}, "ground_state": {"method": "r²SCAN", "program": "dft", "energy_above_hull_meV_per_atom": 24, "magnetic_order": "none"}, "notes_on_the_results": {"notes": ["By Löwdin's projections, Sb's p orbital along the axis of Vzz holds 0.59 electrons, and the two across it 0.60 each on average. These counts move charge from anions to cations, so they compare only between sites with like neighbours, and to about 0.03 electron. In our tests an imbalance of under 0.2 electron followed the gradient poorly.", "The remaining notes are on the crystal's structure and ground state.", "The crystal lies 24 meV per atom above another structure of this formula, a measured one (COD 2104083) in space group P-1."]}, "run_times": {"this_property": ["r²SCAN single point with electric field gradients (15 atoms, 240 k-points): 12 s on 4 vCPUs (AMD EPYC).", "r²SCAN single point (15 atoms, 240 k-points): 19 s on 4 vCPUs (AMD EPYC).", "Together these used 2.1 vCPU-minutes."]}}